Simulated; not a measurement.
{"formula": "Ti3Si", "space_group": "Cmcm", "property": "orbital make-up of the electronic states", "method": {"name": "r²SCAN, with Löwdin's projections of the states", "program": "our DFT code", "known_error": "In our tests on 61 crystals, our DFT code and VASP agreed within 0.05 eV on a centre and 1 point on a share nine times in ten, but another choice of orbitals often changes a share by 10 to 60% of itself, and typically moves a centre by 0.1 eV, or by 0.3 for an early metal's d and 0.7 for a metal's p."}, "notes": ["Our DFT code projects the states on free atoms' orbitals, made orthogonal by Löwdin's method, and our own script averages over energy, so counts and shares are approximate.", "A shell's centre is the mean energy of the middle 80% of its filled states, over all its element's atoms, and its marks are the means around their 10% and 90% points. Its count includes its share of the bonds, so a formally empty shell has one too.", "Energies are from the Fermi level, and states are counted down to −17 eV. A shell may have gaps between its marks, so its centre is a mean and needn't be a level. Weight in a distant band can pull a mark far out, and the centre too.", "Densities of states are of both spins, and are converged to about 5%, except beside narrow peaks and in dips. Those at the Fermi level are averaged over about 0.1 eV, so beside a steep edge they take in its tail.", "The rest of the states lies in shells that aren't named, such as most elements' outer s, or in no orbital, as between the atoms. Most metals' empty p shells aren't projected on, so their neighbours' counts and shares take in part of that weight."], "caution": "The crystal's structure or ground state is in some doubt; see the notes after the results.", "values": {"filled_shells": {"Ti 3d": {"electrons_per_atom": 3.0, "centre_eV": -1.44, "lower_mark_eV": -3.8, "upper_mark_eV": -0.3}, "Si 3p": {"electrons_per_atom": 3.3, "centre_eV": -3.31, "lower_mark_eV": -4.8, "upper_mark_eV": -1.6}}, "states_at_the_fermi_level_per_eV_per_atom": 0.43, "mean_states_per_eV_per_atom_in_ranges_from_the_fermi_level": {"−1.5 to 0 eV": 1.01, "−0.3 to 0 eV": 0.73, "0 to 0.3 eV": 0.77, "0 to 1.5 eV": 0.94}, "shares_at_the_fermi_level_percent": {"Ti 3d": 89, "Si 3p": 4, "the rest": 6}, "states_at_the_fermi_level_per_eV_per_atom_of_its_element": {"Ti 3d": 0.52, "Si 3p": 0.075}}, "structure": {"cell": {"a": 5.926, "b": 9.376, "c": 4.479}, "sites": [["Ti", "4c", 0, 0.1457, 0.25], ["Ti", "8g", 0.2297, 0.4032, 0.25], ["Si", "4c", 0, 0.6689, 0.25]], "relaxed_in": "r²SCAN", "starting_structure": "a calculated one from the Open Quantum Materials Database"}, "ground_state": {"method": "r²SCAN", "program": "our DFT code", "energy_above_hull_meV_per_atom": 47, "magnetic_order": "antiferromagnetic"}, "notes_on_the_results": {"notes": ["Within 1.5 eV of the Fermi level the density of states, per eV and atom and averaged over about 0.1 eV, is highest (1.54) at −0.65 eV. It stays above half of that from −1.13 to −0.18 eV. Within 1.5 eV of the Fermi level it is lowest (0.42) at −0.05 eV.", "The remaining notes are on the crystal's structure and ground state.", "Another structure of this formula, one from the Materials Project in space group P4_2/n, lies 39 meV per atom below the crystal.", "Only some starts reach its moments, and DFT often gives such a metal moments that the real one lacks, so this one's may not be real."]}, "run_times": {"this_property": ["Our DFT code, r²SCAN single point with density of states (16 atoms, 192 k-points, 1,155-point k-mesh for the density of states, spin-polarised): 2.3 min on 16 vCPUs (AMD EPYC)."]}}